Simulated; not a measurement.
{"material": "amorphous Sr₀.₈Y₀.₂O₁.₁ on GaN", "family": "amorphous insulators on GaN and silicon carbide", "design": {"channel": "GaN", "host": "Sr", "guest": "Y", "share": 0.2, "nitrogen": 0}, "what": "one cell of amorphous Sr₀.₈Y₀.₂O₁.₁", "formula": "Sr40Y10O55", "method": "Quenched from the melt with the learned potential PET-MAD, which also gave the vibrations, and relaxed with its cell in r²SCAN (our DFT code). The gap with vibrations is from one snapshot, so its difference from the gap at rest is noisy. A gap is at Γ. It passes over one filled level for every 20 anions, and up to as many empty ones that are spread over fewer than ten atoms. Our DFT code is version 0.2.0, and VASP is version 6.6.1, in our patched build r10. PET-MAD gives forces in two ways, as the gradient of its energy and by a quicker direct prediction, which needn't agree with it. This cell was quenched with the gradient, and the glasses in the method's own check against measurements with the direct forces. The optical permittivity is from r²SCAN in VASP.", "check_against_measurements": {"summary": "Barriers for holes were compared with 18 photoemission values from three groups, mostly of simple oxides on GaN. A change of insulator within one group's values was 0.63 eV off, against 1.03 eV for predicting no change, but among the metal oxides alone it was hardly better than predicting no change. Barriers for electrons failed the same check (1.6 eV off, no better than no change), and oxynitrides, the interface's own dipole and the other properties are unchecked.", "properties": {"barrier for holes": {"bar": "missed, with an error in a change of 0.63 eV, where 0.5 was allowed and predicting no change gives 1.03", "least_change_taken_as_resolved": "0.65 eV"}}, "failed": {"barrier for electrons": "an error in a change of 1.63 eV, against a bar of 0.50 and 1.60 for predicting no change"}}, "known_limit": "Against 12 measured cases on GaN and SiC, ten of this method's conduction edges were within about 0.8 eV, as often high as low. MgO's was about 3 eV too low, and that of an oxide of Al and Ti 1.5 eV too high. So a change in the barrier for electrons between insulators was no better than predicting none.", "caveats": ["By our own rule, a cell is partly crystallised if its cations' strongest Bragg peak is over half a perfect crystal's. Glassy ones have 0.15 to 0.4 of it, and some lie between.", "The hybrid's gaps of these glasses can miss those of real films by about 2 eV either way. Silica's is 9.9 eV against a measured 8.9 (Afanas'ev and Stesmans, 2000), and MgO's barriers on GaN are 2.3 eV for holes and 0.1 for electrons, against a measured 1.2 and 2.8 (Supardan and colleagues, 2019)."], "quench_ps": 13.8, "partly_crystallised": false, "density_g_cm3": 4.502, "optical_permittivity_zz": 3.425, "gap_ev": {"r2scan": 2.84, "hse06": 3.791, "dielectric_dependent_pbe0": 4.865, "dielectric_dependent_pbe0_with_vibrations": 4.826}, "cations": {"Sr": {"anions_around": 5.35, "median_bond_angstrom": 2.525}, "Y": {"anions_around": 5.3, "median_bond_angstrom": 2.245}}, "largest_force_left_ev_angstrom": 0.03, "structure_from_learned_potential": {"lattice_angstrom": [[12.599, 0.0, 0.0], [0.0, 12.599, 0.0], [0.0, 0.0, 12.599]], "sites_fractional": [["Sr", 0.6345, 0.12, 0.963], ["O", 0.2052, 0.3691, 0.1744], ["Sr", 0.6104, 0.4091, 0.9718], ["Sr", 0.9662, 0.6826, 0.776], ["Sr", 0.4204, 0.8469, 0.7499], ["Sr", 0.0861, 0.1275, 0.5393], ["O", 0.0585, 0.0679, 0.714], ["Sr", 0.883, 0.3336, 0.1513], ["Sr", 0.1501, 0.2167, 0.0632], ["Y", 0.3738, 0.0352, 0.9452], ["Sr", 0.4227, 0.7453, 0.4851], ["Y", 0.842, 0.3807, 0.4065], ["O", 0.759, 0.9881, 0.7468], ["O", 0.8228, 0.9903, 0.2772], ["O", 0.4964, 0.0471, 0.0656], ["O", 0.7152, 0.0453, 0.5088], ["O", 0.3231, 0.5895, 0.3883], ["Sr", 0.3579, 0.0051, 0.4792], ["O", 0.0082, 0.2053, 0.2014], ["O", 0.865, 0.7174, 0.1906], ["Sr", 0.9168, 0.4082, 0.8898], ["Sr", 0.2374, 0.4464, 0.5414], ["O", 0.0058, 0.4974, 0.7417], ["Sr", 0.7237, 0.6357, 0.5617], ["Sr", 0.6338, 0.3561, 0.2068], ["Y", 0.3616, 0.3447, 0.9259], ["Sr", 0.485, 0.4828, 0.4291], ["O", 0.7819, 0.4467, 0.5477], ["O", 0.0224, 0.1266, 0.9566], ["O", 0.7477, 0.517, 0.8869], ["O", 0.3202, 0.8522, 0.3492], ["O", 0.7332, 0.2836, 0.0454], ["Sr", 0.8467, 0.8801, 0.6039], ["O", 0.4837, 0.689, 0.8658], ["Sr", 0.1134, 0.9641, 0.9782], ["O", 0.278, 0.8954, 0.8865], ["Sr", 0.1608, 0.7267, 0.5387], ["Sr", 0.4279, 0.5236, 0.7298], ["Sr", 0.6393, 0.9001, 0.4038], ["Y", 0.2523, 0.7026, 0.2745], ["O", 0.4882, 0.0484, 0.3346], ["O", 0.78, 0.7461, 0.7376], ["Sr", 0.9378, 0.8361, 0.3234], ["Sr", 0.1141, 0.2815, 0.3338], ["O", 0.2434, 0.5933, 0.6663], ["Sr", 0.3968, 0.2524, 0.6866], ["O", 0.715, 0.7526, 0.9751], ["O", 0.009, 0.433, 0.4051], ["Sr", 0.294, 0.6988, 0.964], ["O", 0.2063, 0.1073, 0.3933], ["O", 0.5086, 0.3517, 0.822], ["O", 0.2845, 0.3859, 0.7741], ["O", 0.5776, 0.6464, 0.4422], ["Sr", 0.5577, 0.1959, 0.4268], ["Sr", 0.1405, 0.2292, 0.7952], ["Y", 0.1372, 0.4879, 0.0576], ["O", 0.3096, 0.5018, 0.9887], ["O", 0.1459, 0.2896, 0.6051], ["Y", 0.6586, 0.655, 0.8262], ["Y", 0.602, 0.0199, 0.6582], ["Sr", 0.8967, 0.114, 0.8096], ["O", 0.4178, 0.402, 0.5758], ["O", 0.4636, 0.3188, 0.0689], ["O", 0.7323, 0.2536, 0.3394], ["Sr", 0.7474, 0.874, 0.1352], ["Sr", 0.4109, 0.1728, 0.1928], ["O", 0.1156, 0.6295, 0.9185], ["Y", 0.1649, 0.507, 0.8014], ["Y", 0.817, 0.1168, 0.392], ["O", 0.959, 0.4913, 0.0787], ["O", 0.0953, 0.7316, 0.358], ["Sr", 0.1396, 0.9031, 0.7326], ["O", 0.0167, 0.7968, 0.6348], ["Sr", 0.6912, 0.3909, 0.7095], ["Sr", 0.1807, 0.9787, 0.2597], ["O", 0.6097, 0.5628, 0.6929], ["Sr", 0.535, 0.7026, 0.0658], ["O", 0.9694, 0.8457, 0.8949], ["Sr", 0.9169, 0.0648, 0.1144], ["O", 0.5356, 0.8814, 0.5819], ["O", 0.6016, 0.8072, 0.2233], ["O", 0.0372, 0.9123, 0.1466], ["Sr", 0.996, 0.5766, 0.2803], ["O", 0.7921, 0.7831, 0.4435], ["O", 0.2842, 0.8613, 0.609], ["Sr", 0.6954, 0.6527, 0.2988], ["O", 0.5022, 0.0177, 0.8152], ["O", 0.7775, 0.0018, 0.991], ["O", 0.2979, 0.1832, 0.8982], ["O", 0.2633, 0.0527, 0.1028], ["Sr", 0.4424, 0.9105, 0.2037], ["O", 0.7974, 0.4752, 0.2685], ["O", 0.8546, 0.2899, 0.7565], ["Sr", 0.0148, 0.7376, 0.0616], ["O", 0.1455, 0.6289, 0.1577], ["O", 0.4883, 0.1264, 0.5846], ["Sr", 0.3783, 0.4565, 0.1769], ["O", 0.6011, 0.5378, 0.129], ["O", 0.3611, 0.7394, 0.1357], ["O", 0.9346, 0.2188, 0.4619], ["Sr", 0.9642, 0.3668, 0.613], ["O", 0.4764, 0.3332, 0.3073], ["Y", 0.7997, 0.875, 0.8749], ["Sr", 0.7886, 0.5832, 0.0731], ["O", 0.1114, 0.3716, 0.9267]]}, "structure_after_r2scan": {"lattice_angstrom": [[12.425, 0.531, 0.07], [0.531, 12.309, 0.572], [0.07, 0.572, 12.768]], "sites_fractional": [["Sr", 0.6029, 0.1312, 0.9299], ["O", 0.2515, 0.3438, 0.1332], ["Sr", 0.6506, 0.4075, 0.9448], ["Sr", 0.948, 0.6768, 0.7994], ["Sr", 0.4013, 0.855, 0.7498], ["Sr", 0.0748, 0.1523, 0.5398], ["O", 0.0644, 0.0799, 0.7207], ["Sr", 0.9192, 0.3427, 0.1858], ["Sr", 0.1604, 0.2104, 0.0453], ["Y", 0.373, 0.0132, 0.9579], ["Sr", 0.401, 0.7183, 0.5163], ["Y", 0.8257, 0.3665, 0.4125], ["O", 0.7494, 0.0103, 0.7376], ["O", 0.8056, 0.016, 0.2582], ["O", 0.5133, 0.0151, 0.0635], ["O", 0.6852, 0.0254, 0.5061], ["O", 0.3231, 0.5728, 0.41], ["Sr", 0.3366, 0.9942, 0.477], ["O", 0.0478, 0.1856, 0.1972], ["O", 0.8721, 0.7107, 0.1992], ["Sr", 0.9266, 0.3905, 0.9036], ["Sr", 0.2835, 0.4331, 0.5667], ["O", 0.023, 0.5094, 0.7406], ["Sr", 0.6978, 0.6534, 0.5842], ["Sr", 0.6447, 0.3446, 0.1928], ["Y", 0.374, 0.3321, 0.9264], ["Sr", 0.505, 0.477, 0.4104], ["O", 0.7773, 0.4692, 0.5323], ["O", 0.0116, 0.164, 0.9393], ["O", 0.7909, 0.5507, 0.907], ["O", 0.3081, 0.8338, 0.3649], ["O", 0.7902, 0.3047, 0.057], ["Sr", 0.8373, 0.8827, 0.6003], ["O", 0.4788, 0.7026, 0.8754], ["Sr", 0.0907, 0.9791, 0.9631], ["O", 0.2661, 0.8976, 0.8937], ["Sr", 0.1482, 0.7314, 0.5395], ["Sr", 0.4365, 0.5401, 0.7734], ["Sr", 0.6083, 0.8847, 0.4119], ["Y", 0.2532, 0.6923, 0.2866], ["O", 0.4746, 0.041, 0.333], ["O", 0.7649, 0.7679, 0.7452], ["Sr", 0.9226, 0.8426, 0.3061], ["Sr", 0.1589, 0.2853, 0.3093], ["O", 0.2767, 0.6022, 0.6622], ["Sr", 0.4221, 0.2195, 0.7097], ["O", 0.7078, 0.775, 0.9799], ["O", 0.9943, 0.3915, 0.3618], ["Sr", 0.2923, 0.706, 0.9766], ["O", 0.1943, 0.1103, 0.396], ["O", 0.5328, 0.3147, 0.8269], ["O", 0.3058, 0.3799, 0.7615], ["O", 0.5696, 0.6471, 0.4522], ["Sr", 0.5235, 0.1964, 0.4351], ["Sr", 0.1485, 0.2379, 0.7855], ["Y", 0.15, 0.4895, 0.0467], ["O", 0.3267, 0.5053, 0.9494], ["O", 0.1387, 0.3121, 0.5998], ["Y", 0.6632, 0.6705, 0.8456], ["Y", 0.5916, 0.9934, 0.6563], ["Sr", 0.8878, 0.1309, 0.7938], ["O", 0.4827, 0.3545, 0.5633], ["O", 0.502, 0.2979, 0.0495], ["O", 0.7008, 0.2584, 0.3624], ["Sr", 0.6974, 0.9233, 0.1289], ["Sr", 0.4199, 0.1729, 0.1816], ["O", 0.1202, 0.6343, 0.9169], ["Y", 0.1812, 0.5163, 0.799], ["Y", 0.7882, 0.1063, 0.397], ["O", 0.9815, 0.4959, 0.0946], ["O", 0.088, 0.724, 0.3567], ["Sr", 0.1218, 0.8932, 0.7398], ["O", 0.0067, 0.7939, 0.6455], ["Sr", 0.6653, 0.3746, 0.6714], ["Sr", 0.1475, 0.0042, 0.2515], ["O", 0.621, 0.5494, 0.7384], ["Sr", 0.5413, 0.7147, 0.0738], ["O", 0.9647, 0.8574, 0.8919], ["Sr", 0.8921, 0.1071, 0.0946], ["O", 0.5386, 0.8424, 0.6028], ["O", 0.6008, 0.799, 0.2321], ["O", 0.0273, 0.9207, 0.1341], ["Sr", 0.0098, 0.5726, 0.2803], ["O", 0.7877, 0.7841, 0.4478], ["O", 0.2654, 0.8611, 0.6132], ["Sr", 0.7167, 0.6562, 0.3252], ["O", 0.494, 0.0206, 0.8143], ["O", 0.7735, 0.0313, 0.973], ["O", 0.3096, 0.175, 0.9023], ["O", 0.2758, 0.0396, 0.1085], ["Sr", 0.4208, 0.9009, 0.2182], ["O", 0.7752, 0.4683, 0.2677], ["O", 0.8446, 0.3191, 0.7532], ["Sr", 0.0109, 0.7444, 0.0644], ["O", 0.169, 0.612, 0.1599], ["O", 0.4558, 0.0914, 0.5849], ["Sr", 0.403, 0.4646, 0.1426], ["O", 0.5948, 0.525, 0.0891], ["O", 0.3647, 0.7282, 0.1476], ["O", 0.8946, 0.1952, 0.4797], ["Sr", 0.9573, 0.4083, 0.6176], ["O", 0.4677, 0.3376, 0.2871], ["Y", 0.7912, 0.8948, 0.8754], ["Sr", 0.7905, 0.5837, 0.0888], ["O", 0.1334, 0.3788, 0.9202]]}, "run_times": ["r²SCAN and HSE06 on the channel's crystal in our DFT code (4 atoms): 11 s on 16 vCPUs (Intel Xeon).", "melt and quench of the insulator on the channel with PET-MAD, 10 runs (282 atoms): 878 to 1,743 s each on 16 vCPUs (AMD EPYC, Intel Xeon).", "r²SCAN relaxation of the stack in our DFT code, 10 runs (372 atoms): 611 to 2,356 s each on 16 vCPUs (Intel Xeon).", "melt, quench and vibrations of the glass with PET-MAD, on its energy's gradient, 6 runs (105 atoms): 1,993 to 2,174 s each on 4 vCPUs (Intel Xeon).", "r²SCAN relaxation of the glass in our DFT code, 6 runs (105 atoms): 148 to 606 s each on 16 vCPUs (AMD EPYC, Intel Xeon).", "levels of the glass in our DFT code, once with HSE06 and twice with dielectric-dependent PBE0, 6 runs (105 atoms): 276 to 524 s each on 16 vCPUs (AMD EPYC, Intel Xeon)."]}